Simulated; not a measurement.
{"formula": "Sr2Cu2HfS5", "space_group": "C2/m", "property": "Bader charges", "method": {"name": "r²SCAN, with Bader's analysis of the density", "program": "our DFT code", "known_error": "In our tests on over 100 crystals, our DFT code's and VASP's mean charges of an element differed by 0.01 e in the median, and by about 0.3 e at most, in perchlorates, where our DFT code's match a calculation with all the electrons."}, "notes": ["Sites are numbered by element in the order of the structure's list, and are given only where an element's atoms differ by 0.05 e or more.", "A Bader charge is not an oxidation state: in a salt it's usually smaller, and in an alloy it also counts how the atoms share the space.", "Our own script averages the atoms' charges, and gives any maximum of the density on a bond between two like atoms of a non-metal or metalloid to those atoms.", "The values leave out spin–orbit coupling.", "The remaining notes are on the crystal's structure and ground state.", "r²SCAN puts Cu's and Ag's filled d levels too high, so such a compound's gap is typically 0.6 to 1.1 eV too narrow, and can close."], "structure": {"cell": {"a": 13.05, "b": 3.863, "c": 9.147, "beta": 116.62}, "sites": [["Sr", "4i", 0.1737, 0, 0.7039], ["Cu", "4i", 0.4434, 0, 0.7055], ["Hf", "2a", 0, 0, 0], ["S", "2d", 0, 0.5, 0.5], ["S", "4i", 0.1532, 0, 0.2974], ["S", "4i", 0.3863, 0, 0.0558]], "relaxed_in": "r²SCAN", "starting_structure": "a calculated one, made by putting other elements into a structure from the Materials Project or the Crystallography Open Database and relaxing it with the learned potential PET-OMat"}, "values": {"mean_charges_e": {"Sr": 1.54, "Cu": 0.47, "Hf": 2.22, "S": -1.25}, "charges_of_unlike_sites_e": {"S1": -1.3, "S2": -1.21, "S3": -1.27}, "mean_basin_volumes_Å3": {"Sr": 18.4, "Cu": 12.8, "Hf": 12.5, "S": 26.3}}, "ground_state": {"method": "r²SCAN", "program": "our DFT code", "energy_above_hull_meV_per_atom": 0, "magnetic_order": "none"}, "run_times": {"this_property": ["Our DFT code, r²SCAN single point with Bader charges (10 atoms, 200 k-points): 20 s on 4 vCPUs (AMD EPYC)."]}}